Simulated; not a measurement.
{"formula": "Ca3InH2", "space_group": "Cmcm", "property": "plasma frequency and Fermi velocity", "method": {"name": "r²SCAN", "program": "The DFT code and BoltzTraP2 26.3.1", "known_error": "In our tests on 28 metals, its plasma frequencies missed the measured ones by 13% in the median and were mostly too high, most of all in the magnets Fe and FeSn, at 1.7 and 2.6 times the measured."}, "notes": ["BoltzTraP2 interpolated the bands from 336 irreducible k-points. The sums over the Fermi surface are at 300 K, without spin–orbit coupling. The plasma frequency is Drude's, unscreened. All electrons are taken to have one mean free path λ, which isn't calculated. Correlations that make electrons heavier are left out.", "These are the figures of the magnetic order that is given, and can change much with that order."], "caution": "The crystal's structure or ground state is in some doubt; see the notes after the results.", "values": {"plasma_frequency_eV": 2.05, "rms_fermi_velocity_1e5_m_per_s": 3.2, "resistivity_times_mean_free_path_1e-16_ohm_m2": 41.5, "lowest_plasma_frequency_eV": 1.38, "highest_plasma_frequency_eV": 2.82, "resistivity_times_mean_free_path_along_best_axis_1e-16_ohm_m2": 23.7, "resistivity_times_mean_free_path_along_worst_axis_1e-16_ohm_m2": 78.5, "spin_polarisation_of_current_percent": -82}, "structure": {"cell": {"a": 8.928, "b": 11.462, "c": 5.345}, "sites": [["Ca", "4c", 0, 0.1081, 0.25], ["Ca", "8g", 0.2057, 0.3905, 0.25], ["In", "4c", 0, 0.6892, 0.25], ["H", "8e", 0.1499, 0, 0]], "relaxed_in": "r²SCAN", "starting_structure": "a calculated one, made by putting other elements into a structure from the Materials Project or the Crystallography Open Database and relaxing it with the learned potential PET-OMat"}, "ground_state": {"method": "r²SCAN", "program": "dft", "energy_above_hull_meV_per_atom": 5, "magnetic_order": "ferromagnetic"}, "notes_on_the_results": {"notes": ["The plasma frequency is 2.82 eV along c, 1.66 along a and 1.38 along b, with a root mean square of 2.05.", "The resistivity times λ is 23.7 × 10⁻¹⁶ Ω m² along c, 57.7 along a and 78.5 along b, with a harmonic mean of 41.5.", "The mean plasma frequency is 0.62 eV for the majority spin and 1.95 eV for the minority spin, which add in squares. In these sums the two spins have 0.10 and 0.26 states per eV and atom, with root-mean-square velocities of 1.82 and 3.60 × 10⁵ m/s. With one relaxation time, the current's spin polarisation is 82%, in favour of the minority spin.", "The remaining notes are on the crystal's structure and ground state.", "DFT often gives a metal weak moments that the real one lacks, so this one's may not be real."]}, "run_times": {"this_property": ["r²SCAN single point with band energies, 5 runs (12 atoms, 360 k-points, spin-polarised): from 33 s (bands at 320 k-points) to 2.0 min (bands at 137 k-points) on 16 vCPUs (Intel Xeon), summing to 4.7 min.", "BoltzTraP2, band interpolation and Boltzmann transport, 3 runs (12 atoms, 9 bands): from 2 s (58 irreducible k-points) to 3 s (336 irreducible k-points) on 4 vCPUs (AMD EPYC), summing to 8 s.", "Together these used 76 vCPU-minutes."]}}